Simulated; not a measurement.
{"formula": "Ba2InGa4Ge3", "space_group": "P-4m2", "property": "Bader charges", "method": {"name": "r²SCAN, with Bader's analysis of the density", "program": "our DFT code", "known_error": "In our tests on over 100 crystals, our DFT code's and VASP's mean charges of an element differed by 0.01 e in the median, and by about 0.3 e at most, in perchlorates, where our DFT code's match a calculation with all the electrons."}, "notes": ["Sites are numbered by element in the order of the structure's list, and are given only where an element's atoms differ by 0.05 e or more.", "A Bader charge is not an oxidation state: in a salt it's usually smaller, and in an alloy it also counts how the atoms share the space.", "Our own script averages the atoms' charges, and gives any maximum of the density on a bond between two like atoms of a non-metal or metalloid to those atoms.", "Electrons between the atoms, as in an electride, count as an atom's unless the density has a maximum there."], "structure": {"cell": {"a": 4.837, "c": 10.205}, "sites": [["Ba", "2g", 0, 0.5, 0.2553], ["In", "1a", 0, 0, 0], ["Ga", "1c", 0.5, 0.5, 0.5], ["Ga", "1d", 0, 0, 0.5], ["Ga", "2g", 0, 0.5, 0.8691], ["Ge", "1b", 0.5, 0.5, 0], ["Ge", "2g", 0, 0.5, 0.616]], "relaxed_in": "r²SCAN", "starting_structure": "a calculated one from the Alexandria database"}, "values": {"mean_charges_e": {"Ba": 1.26, "In": -0.15, "Ga": -0.1, "Ge": -0.65}, "charges_of_unlike_sites_e": {"Ga1": -0.04, "Ga2": -0.04, "Ga3": -0.17, "Ge1": -0.59, "Ge2": -0.69}, "mean_basin_volumes_Å3": {"Ba": 26.7, "In": 25.4, "Ga": 20.9, "Ge": 25.4}}, "ground_state": {"method": "r²SCAN", "program": "our DFT code", "energy_above_hull_meV_per_atom": 83, "magnetic_order": "none"}, "run_times": {"this_property": ["Our DFT code, r²SCAN single point with Bader charges (10 atoms, 384 k-points): 44 s on 4 vCPUs (AMD EPYC)."]}}